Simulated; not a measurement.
{"formula": "Bi2O2Se", "space_group": "I4/mmm", "property": "Seebeck coefficient against doping and temperature", "of": {"carriers": "electrons"}, "method": {"name": "Boltzmann equation at a constant relaxation time, on r²SCAN's bands with spin–orbit coupling", "program": "The DFT code and BoltzTraP2 26.3.1", "known_error": "In our tests on 18 doped crystals with gaps under 1 eV in r²SCAN, it missed 76 measured coefficients by 24 μV/K in the median, and nine in ten by under 100."}, "notes": ["BoltzTraP2 interpolated the bands from 435 k-points that symmetry leaves distinct, and misses further points near the edges by about 1 meV.", "Each mass is that of one parabolic band with as many electrons and the same conductivity or Seebeck coefficient. Those are of the electrons alone, and count the undoped crystal's own among them.", "The values without an axis are for grains of all orientations side by side.", "While one sign of carrier conducts, the coefficient depends on how the relaxation time changes with energy, and not on its length. The second set of values has scattering in proportion to the density of states, which in doped crystals missed measurements by more, nearly always falling short, and sometimes had the wrong sign.", "Doping only moves the Fermi level in the static crystal's bands, which is crude at 10²¹ per cm³. Phonon drag and polarons are left out, and whether the crystal can be so doped or so heated isn't calculated.", "The remaining notes are on the crystal's structure and ground state.", "Without spin–orbit coupling, the gap in r²SCAN of a compound of Pb, Bi or Po can be far wider than the real one, as it is in PbTe and Bi₂Te₃.", "With spin–orbit coupling a gap in r²SCAN is usually too narrow, so it needn't be nearer the real one than the gap without."], "caution": "Some of these results are doubtful; see the notes after them.", "values": {"net_doping_per_cm3": [1e+18, 1e+19, 1e+20, 1e+21], "seebeck_coefficient_microvolt_per_K": {"300 K": [-301, -127, -51, null], "600 K": [-380, -214, -103, null], "900 K": [-205, -264, -151, null]}, "seebeck_coefficient_with_scattering_by_density_of_states_microvolt_per_K": {"300 K": [-248, -86, 14, null], "600 K": [-330, -148, -10, null], "900 K": [-279, -190, -42, null]}, "seebeck_coefficient_by_axis_microvolt_per_K": {"a": {"300 K": [-301, -128, -52, null], "600 K": [-379, -216, -104, null], "900 K": [-194, -265, -151, null]}, "c": {"300 K": [-296, -122, -31, null], "600 K": [-381, -199, -86, null], "900 K": [-318, -263, -146, null]}}, "conductivity_over_relaxation_time_1e18_per_ohm_m_s": {"300 K": [0.14, 1.4, 11, null], "600 K": [0.14, 1.3, 10, null], "900 K": [0.48, 1.2, 9.7, null]}, "conductivity_over_relaxation_time_by_axis_1e18_per_ohm_m_s": {"a": {"300 K": [0.19, 1.8, 14, null], "600 K": [0.18, 1.7, 14, null], "900 K": [0.66, 1.7, 13, null]}, "c": {"300 K": [0.051, 0.48, 2.8, null], "600 K": [0.046, 0.42, 2.7, null], "900 K": [0.13, 0.38, 2.6, null]}}, "undoped_seebeck_coefficient_microvolt_per_K": {"600 K": -234, "900 K": -165}, "undoped_seebeck_coefficient_with_scattering_by_density_of_states_microvolt_per_K": {"600 K": -453, "900 K": -291}, "undoped_seebeck_coefficient_by_axis_microvolt_per_K": {"a": {"600 K": -210, "900 K": -151}, "c": {"600 K": -472, "900 K": -316}}, "undoped_conductivity_over_relaxation_time_1e18_per_ohm_m_s": {"600 K": 0.038, "900 K": 0.43}, "undoped_conductivity_over_relaxation_time_by_axis_1e18_per_ohm_m_s": {"a": {"600 K": 0.052, "900 K": 0.6}, "c": {"600 K": 0.01, "900 K": 0.11}}, "undoped_carriers_of_each_sign_per_cm3": {"600 K": 2.3e+17, "900 K": 3e+18}, "fermi_level_above_the_conduction_band_bottom_eV": {"300 K": [-0.02, 0.07, 0.28, null], "600 K": [-0.1, 0.03, 0.26, null], "900 K": [-0.12, -0.02, 0.22, null]}, "conductivity_mass_in_electron_masses": {"300 K": [0.2, 0.21, 0.27, null], "600 K": [0.22, 0.22, 0.28, null], "900 K": [0.24, 0.25, 0.29, null]}, "seebeck_mass_in_electron_masses": {"300 K": [0.22, 0.23, 0.37, null], "600 K": [0.24, 0.25, 0.4, null], "900 K": [0.3, 0.31, 0.44, null]}, "highest_power_factor_over_relaxation_time_1e10_W_per_m_K2_s": {"300 K": 4.7, "600 K": 16, "900 K": 31}, "doping_at_that_power_factor_per_cm3": {"300 K": 3e+20, "600 K": 3e+20, "900 K": 4e+20}, "seebeck_coefficient_at_that_power_factor_microvolt_per_K": {"300 K": -44, "600 K": -74, "900 K": -94}, "with_a_coefficient_of_at_least_100_microvolt_per_K": {"highest_power_factor_over_relaxation_time_1e10_W_per_m_K2_s": {"300 K": 2.2, "600 K": 11, "900 K": 30}, "doping_at_that_power_factor_per_cm3": {"300 K": 1e+19, "600 K": 1e+20, "900 K": 4e+20}, "seebeck_coefficient_at_that_power_factor_microvolt_per_K": {"300 K": -130, "600 K": -101, "900 K": -100}}, "gap_of_these_bands_eV": 0.58}, "structure": {"cell": {"a": 3.893, "c": 12.287}, "sites": [["Bi", "4e", 0, 0, 0.3524], ["O", "4d", 0, 0.5, 0.25], ["Se", "2a", 0, 0, 0]], "relaxed_in": "r²SCAN", "starting_structure": "a calculated one from the Materials Project"}, "ground_state": {"method": "r²SCAN", "program": "dft", "energy_above_hull_meV_per_atom": 0, "magnetic_order": "none"}, "notes_on_the_results": {"notes": ["The undoped crystal's own electrons and holes change the coefficient by 10 μV/K or more up to 10¹⁸ per cm³ at 600 K and up to 10¹⁹ at 900 K, and the second set's often at heavier doping and lower temperature too. Those values hang on the gap, and on giving electrons and holes the same relaxation time. r²SCAN usually makes a gap too narrow. HSE06 gives these bands a gap of 0.82 eV.", "The bands have a gap of 0.58 eV, against a gap of 0.84 eV without spin–orbit coupling.", "Within 0.3 eV of their bottom, the conduction bands have minima at Γ (one valley) and at the zone-boundary point k = (0, 0, 1) (one valley, 0.27 eV higher). Here k is in the reciprocal axes of the conventional cell. Valleys with a barrier of under 15 meV between them count as one.", "The undoped values hang on the gap, and the coefficient above all on the assumption that electrons and holes have the same relaxation time. At 300 K the gap is too wide for the sums to give them.", "A null Seebeck coefficient at one doping is where the Fermi level would lie over 0.5 eV beyond the gap, which wasn't calculated.", "The highest power factor is sought among the dopings of 10¹⁷ to 10²¹ per cm³ that give the coefficient the carriers' own sign, and leave the Fermi level within 0.5 eV of the gap. At 300, 600 and 900 K its coefficient is under 100 μV/K in size, so the carriers' own conduction of heat would leave a poor thermoelectric."]}, "run_times": {"this_property": ["r²SCAN+SOC single point with band energies, 2 runs (5 atoms, 243 k-points): 27 s (bands at 3 k-points) and 58 s (bands at 48 k-points) on 4 vCPUs (Intel Xeon).", "r²SCAN+SOC single point with band energies, 2 runs (5 atoms, 243 k-points): 27 s (bands at 164 k-points) and 33 s (bands at 260 k-points) on 16 vCPUs (AMD EPYC).", "BoltzTraP2, band interpolation and Boltzmann transport (5 atoms, 4 bands, 435 irreducible k-points): 20 s on 4 vCPUs (AMD EPYC).", "BoltzTraP2, band interpolation and search for valleys (5 atoms, 4 bands, 435 irreducible k-points): 20 s on 4 vCPUs (AMD EPYC).", "Together these used 24 vCPU-minutes."]}}